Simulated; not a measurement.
{"series": "Ions by the loss of EtCp from Ir(EtCp)(C2H4)ₙ, in the gas", "what_changes": "the number of C2H4 ligands, n", "about": "These values are gathered from the members' own records, and the series may have further members that aren't given here. A pair of members is compared in the methods that have both. The methods disagree on it if two put it in opposite orders, each by more than any stated margin, and it's otherwise too close to tell if one is within that margin. Signs are counted likewise. A percentage is null where the mean size is within the margin. Agreement between methods doesn't show that they're right.", "quantities": [{"quantity": "the threshold at 0 K of dissociative attachment, with the electron on what is lost, in eV", "methods_and_checks": ["A threshold is the least energy that an electron has to bring for the parts at rest, with no barrier or resonance calculated, and a negative one means that the step gives out energy. Single points in PySCF, in a triple-zeta basis with diffuse functions (quadruple zeta for CCSD(T)), on ωB97X-D3(BJ) structures, with a shared spin–orbit shift and, unless the value is vertical, zero-point energy. A member may never have been made. Each ion has the lowest form that any start reached. Other isomers weren't searched for, and may lie lower. Thresholds of attachment aren't checked against measurements."], "members": [{"member": "e⁻ + Ir(EtCp) → Ir + EtCp⁻", "note": "The spin–orbit shift, which is only rough for a transition metal's ions, is 0.36 eV for this value.", "ωB97M-V": 1.24, "PBE0-D3(BJ)": 1.31, "r²SCAN-D4": 1.49, "B2GP-PLYP-D3(BJ)": 1.42, "CCSD(T)": 1.37}, {"member": "e⁻ + Ir(EtCp)(C2H4) → Ir(C2H4) + EtCp⁻", "ωB97M-V": 2.28, "PBE0-D3(BJ)": 2.36, "r²SCAN-D4": 2.32, "B2GP-PLYP-D3(BJ)": 2.47}, {"member": "e⁻ + Ir(EtCp)(C2H4)2 → Ir(C2H4)2 + EtCp⁻", "ωB97M-V": 2.12, "PBE0-D3(BJ)": 2.17, "r²SCAN-D4": 2.02, "B2GP-PLYP-D3(BJ)": 2.38}], "agreement": {"margin": 0.05, "all methods": {"on_each_member's_sign": {"agree": 3, "disagree": 0}, "on_each_pair's_order": {"agree": 3, "disagree": 0}}, "PBE0-D3(BJ) against ωB97M-V": {"on_each_member's_sign": {"agree": 3, "disagree": 0}, "on_each_pair's_order": {"agree": 3, "disagree": 0}, "mean_difference": 0.0667, "mean_absolute_difference_as_percent_of_the_mean_size": 3.5, "mean_absolute_difference_in_changes_between_members_as_percent_of_their_mean_size": 2.9}, "r²SCAN-D4 against ωB97M-V": {"on_each_member's_sign": {"agree": 3, "disagree": 0}, "on_each_pair's_order": {"agree": 3, "disagree": 0}, "mean_difference": 0.0633, "mean_absolute_difference_as_percent_of_the_mean_size": 6.9, "mean_absolute_difference_in_changes_between_members_as_percent_of_their_mean_size": 33.7}, "B2GP-PLYP-D3(BJ) against ωB97M-V": {"on_each_member's_sign": {"agree": 3, "disagree": 0}, "on_each_pair's_order": {"agree": 3, "disagree": 0}, "mean_difference": 0.21, "mean_absolute_difference_as_percent_of_the_mean_size": 11.2, "mean_absolute_difference_in_changes_between_members_as_percent_of_their_mean_size": 7.7}}}, {"quantity": "the threshold at 0 K of dissociative ionisation, in eV", "methods_and_checks": ["A threshold is the least energy that an electron has to bring for the parts at rest, with no barrier or resonance calculated, and a negative one means that the step gives out energy. Single points in PySCF, in a triple-zeta basis with diffuse functions (quadruple zeta for CCSD(T)), on ωB97X-D3(BJ) structures, with a shared spin–orbit shift and, unless the value is vertical, zero-point energy. A member may never have been made. Each ion has the lowest form that any start reached. Other isomers weren't searched for, and may lie lower. The check that follows covers only the members that are marked as within it. On 16 measured thresholds of dissociative ionisation (of halomethanes, three hydrides and three carbonyls), ωB97M-V is off by a mean of 0.25 eV (2.1%), which passes the limit of 3% that was set beforehand, as do its trends."], "members": [{"member": "e⁻ + Ir(EtCp) → Ir⁺ + EtCp + 2 e⁻", "note": "The methods disagree on the spin of Ir⁺: the triplet is lower in ωB97M-V, by up to 0.13 eV. The relaxed Ir⁺ is taken as the quintet in every method. CCSD(T) is unsure, since its triples move it by 0.74 eV for this value. Its own record has more doubts.", "ωB97M-V": 11.77, "PBE0-D3(BJ)": 11.78, "r²SCAN-D4": 11.91, "B2GP-PLYP-D3(BJ)": 11.96, "CCSD(T)": 11.77}, {"member": "e⁻ + Ir(EtCp)(C2H4) → Ir(C2H4)⁺ + EtCp + 2 e⁻", "ωB97M-V": 11.39, "PBE0-D3(BJ)": 11.45, "r²SCAN-D4": 11.46, "B2GP-PLYP-D3(BJ)": 11.85}, {"member": "e⁻ + Ir(EtCp)(C2H4)2 → Ir(C2H4)2⁺ + EtCp + 2 e⁻", "note": "The triplet of Ir(C2H4)2⁺ lies too close to its singlet to be sure of its spin.", "ωB97M-V": 11.37, "PBE0-D3(BJ)": 11.22, "r²SCAN-D4": 11.06, "B2GP-PLYP-D3(BJ)": 11.53}], "agreement": {"margin": 0.05, "all methods": {"on_each_member's_sign": {"agree": 3, "disagree": 0}, "on_each_pair's_order": {"agree": 2, "disagree": 0, "too_close_to_tell": 1}}, "PBE0-D3(BJ) against ωB97M-V": {"on_each_member's_sign": {"agree": 3, "disagree": 0}, "on_each_pair's_order": {"agree": 2, "disagree": 0, "too_close_to_tell": 1}, "mean_difference": -0.0267, "mean_absolute_difference_as_percent_of_the_mean_size": 0.6, "mean_absolute_difference_in_changes_between_members_as_percent_of_their_mean_size": 52.5}, "r²SCAN-D4 against ωB97M-V": {"on_each_member's_sign": {"agree": 3, "disagree": 0}, "on_each_pair's_order": {"agree": 2, "disagree": 0, "too_close_to_tell": 1}, "mean_difference": -0.0333, "mean_absolute_difference_as_percent_of_the_mean_size": 1.5, "mean_absolute_difference_in_changes_between_members_as_percent_of_their_mean_size": 112.5}, "B2GP-PLYP-D3(BJ) against ωB97M-V": {"on_each_member's_sign": {"agree": 3, "disagree": 0}, "on_each_pair's_order": {"agree": 2, "disagree": 0, "too_close_to_tell": 1}, "mean_difference": 0.27, "mean_absolute_difference_as_percent_of_the_mean_size": 2.3, "mean_absolute_difference_in_changes_between_members_as_percent_of_their_mean_size": 75.0}}}, {"quantity": "the threshold at 0 K of dissociative attachment, with the electron on what remains, in eV", "methods_and_checks": ["A threshold is the least energy that an electron has to bring for the parts at rest, with no barrier or resonance calculated, and a negative one means that the step gives out energy. Single points in PySCF, in a triple-zeta basis with diffuse functions (quadruple zeta for CCSD(T)), on ωB97X-D3(BJ) structures, with a shared spin–orbit shift and, unless the value is vertical, zero-point energy. A member may never have been made. Each ion has the lowest form that any start reached. Other isomers weren't searched for, and may lie lower. Thresholds of attachment aren't checked against measurements."], "members": [{"member": "e⁻ + Ir(EtCp) → Ir⁻ + EtCp", "ωB97M-V": 1.51, "PBE0-D3(BJ)": 1.51, "r²SCAN-D4": 1.48, "B2GP-PLYP-D3(BJ)": 1.65, "CCSD(T)": 1.45}, {"member": "e⁻ + Ir(EtCp)(C2H4) → Ir(C2H4)⁻ + EtCp", "note": "The triplet of Ir(C2H4)⁻ lies too close to its singlet to be sure of its spin. In ωB97M-V, Ir(C2H4)⁻ is a mixture of spins (⟨S²⟩ is 0.20, against 0.00 for a pure singlet), and no energy is corrected for that.", "ωB97M-V": 3.46, "PBE0-D3(BJ)": 3.33, "r²SCAN-D4": 3.14, "B2GP-PLYP-D3(BJ)": 3.75}, {"member": "e⁻ + Ir(EtCp)(C2H4)2 → Ir(C2H4)2⁻ + EtCp", "ωB97M-V": 3.11, "PBE0-D3(BJ)": 2.99, "r²SCAN-D4": 2.77, "B2GP-PLYP-D3(BJ)": 3.17}], "agreement": {"margin": 0.05, "all methods": {"on_each_member's_sign": {"agree": 3, "disagree": 0}, "on_each_pair's_order": {"agree": 3, "disagree": 0}}, "PBE0-D3(BJ) against ωB97M-V": {"on_each_member's_sign": {"agree": 3, "disagree": 0}, "on_each_pair's_order": {"agree": 3, "disagree": 0}, "mean_difference": -0.0833, "mean_absolute_difference_as_percent_of_the_mean_size": 3.1, "mean_absolute_difference_in_changes_between_members_as_percent_of_their_mean_size": 6.7}, "r²SCAN-D4 against ωB97M-V": {"on_each_member's_sign": {"agree": 3, "disagree": 0}, "on_each_pair's_order": {"agree": 3, "disagree": 0}, "mean_difference": -0.23, "mean_absolute_difference_as_percent_of_the_mean_size": 8.5, "mean_absolute_difference_in_changes_between_members_as_percent_of_their_mean_size": 15.9}, "B2GP-PLYP-D3(BJ) against ωB97M-V": {"on_each_member's_sign": {"agree": 3, "disagree": 0}, "on_each_pair's_order": {"agree": 3, "disagree": 0}, "mean_difference": 0.163, "mean_absolute_difference_as_percent_of_the_mean_size": 6.1, "mean_absolute_difference_in_changes_between_members_as_percent_of_their_mean_size": 11.8}}}]}